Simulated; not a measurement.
{"series": "Loss of H from AlH2Z as a radical, in the gas", "what_changes": "the ligand Z, which stays", "about": "These values are gathered from the members' own records, and the series may have further members that aren't given here. A pair of members is compared in the methods that have both. The methods disagree on it if two put it in opposite orders, each by more than any stated margin, and it's otherwise too close to tell if one is within that margin. Signs are counted likewise. A percentage is null where the mean size is within the margin. Agreement between methods doesn't show that they're right.", "quantities": [{"quantity": "the reaction's enthalpy at 298 K, in kJ/mol", "methods_and_checks": ["Single points, in Gaussian bases, on PBE0-D3(BJ) structures, with shared vibrational and spin–orbit terms. CCSD(T) is in a triple-zeta basis, with MP2's correction to quadruple zeta. A member may never have been made. The check that follows covers only the members that are marked as within it. On 36 measured main-group bond enthalpies (nearly all to H, halogens or alkyls, and none of them to Ga or In), ωB97M-V is off by a mean of 10 kJ/mol (3.1%), and passes the marks that were set beforehand."], "members": [{"member": "AlH3 (Z = H)", "ωB97M-V": 359.7, "PBE0-D3(BJ)": 333.3, "r²SCAN-D4": 337.1, "ωB97M(2)": 356.1, "CCSD(T)": 354.6}, {"member": "AlH2Me (Z = Me)", "ωB97M-V": 361.4, "PBE0-D3(BJ)": 334.2, "r²SCAN-D4": 338.2, "ωB97M(2)": 357.4, "CCSD(T)": 356.1}, {"member": "AlH2Et (Z = Et)", "ωB97M-V": 360.0, "PBE0-D3(BJ)": 332.6, "r²SCAN-D4": 337.0, "ωB97M(2)": 356.0, "CCSD(T)": 354.6}, {"member": "AlH2(CF3) (Z = CF3, trifluoromethyl)", "ωB97M-V": 358.4, "PBE0-D3(BJ)": 332.3, "r²SCAN-D4": 335.8, "ωB97M(2)": 355.1, "CCSD(T)": 354.9}, {"member": "AlH2(SiH3) (Z = SiH3, silyl)", "ωB97M-V": 349.4, "PBE0-D3(BJ)": 324.6, "r²SCAN-D4": 328.7, "ωB97M(2)": 347.4, "CCSD(T)": 345.9}, {"member": "AlH2F (Z = F)", "ωB97M-V": 358.6, "PBE0-D3(BJ)": 332.9, "r²SCAN-D4": 336.4, "ωB97M(2)": 354.5, "CCSD(T)": 355.8}, {"member": "AlH2Cl (Z = Cl)", "ωB97M-V": 356.1, "PBE0-D3(BJ)": 330.2, "r²SCAN-D4": 333.7, "ωB97M(2)": 352.7, "CCSD(T)": 352.9}, {"member": "AlH2Br (Z = Br)", "ωB97M-V": 353.1, "PBE0-D3(BJ)": 327.4, "r²SCAN-D4": 330.9, "ωB97M(2)": 350.1, "CCSD(T)": 350.3}, {"member": "AlH2I (Z = I)", "ωB97M-V": 349.2, "PBE0-D3(BJ)": 323.6, "r²SCAN-D4": 326.8, "ωB97M(2)": 346.5, "CCSD(T)": 346.2}, {"member": "AlH2(NH2) (Z = NH2, amido)", "ωB97M-V": 367.1, "PBE0-D3(BJ)": 338.7, "r²SCAN-D4": 342.1, "ωB97M(2)": 361.1, "CCSD(T)": 360.3}, {"member": "AlH2(NMe2) (Z = NMe2, dimethylamido)", "ωB97M-V": 367.9, "PBE0-D3(BJ)": 338.3, "r²SCAN-D4": 341.4, "ωB97M(2)": 361.2, "CCSD(T)": 360.0}, {"member": "AlH2(NEtMe) (Z = NEtMe, ethylmethylamido)", "ωB97M-V": 367.3, "PBE0-D3(BJ)": 336.4, "r²SCAN-D4": 339.2, "ωB97M(2)": 361.4, "CCSD(T)": 360.4}, {"member": "AlH2(NEt2) (Z = NEt2, diethylamido)", "ωB97M-V": 367.6, "PBE0-D3(BJ)": 336.5, "r²SCAN-D4": 339.5, "ωB97M(2)": 361.6, "CCSD(T)": 360.6}, {"member": "AlH2(OH) (Z = OH, hydroxo)", "ωB97M-V": 359.0, "PBE0-D3(BJ)": 332.4, "r²SCAN-D4": 335.5, "ωB97M(2)": 354.8, "CCSD(T)": 355.2}, {"member": "AlH2(OMe) (Z = OMe, methoxo)", "ωB97M-V": 359.8, "PBE0-D3(BJ)": 332.5, "r²SCAN-D4": 335.8, "ωB97M(2)": 355.5, "CCSD(T)": 355.5}, {"member": "AlH2(OEt) (Z = OEt, ethoxo)", "ωB97M-V": 360.1, "PBE0-D3(BJ)": 332.6, "r²SCAN-D4": 335.9, "ωB97M(2)": 355.6, "CCSD(T)": 355.6}, {"member": "AlH2(OiPr) (Z = OiPr, isopropoxo)", "ωB97M-V": 360.2, "PBE0-D3(BJ)": 332.5, "r²SCAN-D4": 335.9, "ωB97M(2)": 355.5, "CCSD(T)": 355.5}, {"member": "AlH2(OtBu) (Z = OtBu, tert-butoxo)", "ωB97M-V": 359.8, "PBE0-D3(BJ)": 331.4, "r²SCAN-D4": 334.7, "ωB97M(2)": 354.8, "CCSD(T)": 354.8}], "agreement": {"margin": 4.0, "all methods": {"on_each_member's_sign": {"agree": 18, "disagree": 0}, "on_each_pair's_order": {"agree": 67, "disagree": 0, "too_close_to_tell": 86}}, "PBE0-D3(BJ) against ωB97M-V": {"on_each_member's_sign": {"agree": 18, "disagree": 0}, "on_each_pair's_order": {"agree": 72, "disagree": 0, "too_close_to_tell": 81}, "mean_difference": -27.4, "mean_absolute_difference_as_percent_of_the_mean_size": 7.6, "mean_absolute_difference_in_changes_between_members_as_percent_of_their_mean_size": 32.8}, "r²SCAN-D4 against ωB97M-V": {"on_each_member's_sign": {"agree": 18, "disagree": 0}, "on_each_pair's_order": {"agree": 68, "disagree": 0, "too_close_to_tell": 85}, "mean_difference": -23.9, "mean_absolute_difference_as_percent_of_the_mean_size": 6.6, "mean_absolute_difference_in_changes_between_members_as_percent_of_their_mean_size": 36.8}, "ωB97M(2) against ωB97M-V": {"on_each_member's_sign": {"agree": 18, "disagree": 0}, "on_each_pair's_order": {"agree": 86, "disagree": 0, "too_close_to_tell": 67}, "mean_difference": -4.3, "mean_absolute_difference_as_percent_of_the_mean_size": 1.2, "mean_absolute_difference_in_changes_between_members_as_percent_of_their_mean_size": 23.7}, "CCSD(T) against ωB97M-V": {"on_each_member's_sign": {"agree": 18, "disagree": 0}, "on_each_pair's_order": {"agree": 87, "disagree": 0, "too_close_to_tell": 66}, "mean_difference": -4.75, "mean_absolute_difference_as_percent_of_the_mean_size": 1.3, "mean_absolute_difference_in_changes_between_members_as_percent_of_their_mean_size": 29.6}}}, {"quantity": "the length of the bond that breaks, in Å", "methods_and_checks": ["Relaxed in PBE0-D3(BJ), in the DFT code. On 33 measured gas-phase bond lengths, PBE0-D3(BJ) is off by a mean of 0.009 Å (0.5%), and passes the marks that were set beforehand."], "members": [{"member": "AlH3 (Z = H)", "PBE0-D3(BJ)": 1.584}, {"member": "AlH2Me (Z = Me)", "PBE0-D3(BJ)": 1.589}, {"member": "AlH2Et (Z = Et)", "PBE0-D3(BJ)": 1.591}, {"member": "AlH2(CF3) (Z = CF3, trifluoromethyl)", "PBE0-D3(BJ)": 1.575}, {"member": "AlH2(SiH3) (Z = SiH3, silyl)", "PBE0-D3(BJ)": 1.588}, {"member": "AlH2F (Z = F)", "PBE0-D3(BJ)": 1.574}, {"member": "AlH2Cl (Z = Cl)", "PBE0-D3(BJ)": 1.574}, {"member": "AlH2Br (Z = Br)", "PBE0-D3(BJ)": 1.574}, {"member": "AlH2I (Z = I)", "PBE0-D3(BJ)": 1.575}, {"member": "AlH2(NH2) (Z = NH2, amido)", "PBE0-D3(BJ)": 1.582}, {"member": "AlH2(NMe2) (Z = NMe2, dimethylamido)", "PBE0-D3(BJ)": 1.583}, {"member": "AlH2(NEtMe) (Z = NEtMe, ethylmethylamido)", "PBE0-D3(BJ)": 1.583}, {"member": "AlH2(NEt2) (Z = NEt2, diethylamido)", "PBE0-D3(BJ)": 1.584}, {"member": "AlH2(OH) (Z = OH, hydroxo)", "PBE0-D3(BJ)": 1.583}, {"member": "AlH2(OMe) (Z = OMe, methoxo)", "PBE0-D3(BJ)": 1.584}, {"member": "AlH2(OEt) (Z = OEt, ethoxo)", "PBE0-D3(BJ)": 1.584}, {"member": "AlH2(OiPr) (Z = OiPr, isopropoxo)", "PBE0-D3(BJ)": 1.584}, {"member": "AlH2(OtBu) (Z = OtBu, tert-butoxo)", "PBE0-D3(BJ)": 1.584}]}]}